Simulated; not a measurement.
{"formula": "TaRuSb", "space_group": "F-43m", "property": "Raman spectrum", "method": {"name": "harmonic modes at Γ, from force constants, Born charges and Raman tensors by perturbation theory in r²SCAN, with Placzek's formula for a powder's areas at 532 nm and 300 K, off resonance", "program": "The DFT code, with our own scripts for the modes, their symmetries and their areas", "known_error": "In our tests on 40 insulators, half of 110 measured Raman lines were met within 1.4%, and nine in ten within 7%; the line of largest area was the one that is measured strongest in 8 of 10 crystals (whose spectra we took from memory), and no efficiency was set against a measured one."}, "notes": ["Strongest means of largest area. Widths aren't calculated, and a narrow line may stand taller.", "Stability away from Γ wasn't calculated.", "The values leave out spin–orbit coupling."], "caution": "Some of these results are doubtful; see the notes after them.", "values": {"lines_allowed_by_symmetry": 2, "strongest_line_cm-1": 162, "strongest_line_percent_of_area": 87, "strongest_line_efficiency_1e-9_per_cm_per_sr": 6500, "total_efficiency_1e-9_per_cm_per_sr": 7500, "lines": [{"frequency_cm-1": 162, "symmetry": "T2", "area_percent_of_strongest": 100, "kinetic_energy_and_motion": "Ta 51%, Sb 43%"}, {"frequency_cm-1": 233, "symmetry": "T2", "area_percent_of_strongest": 15, "kinetic_energy_and_motion": "Ru 69%, Sb 27%; stretches Ru–Sb"}], "optical_modes_by_where_symmetry_allows_them": {"Raman and infrared": "2T2"}, "mean_electronic_permittivity": 17.63}, "structure": {"cell": {"a": 6.153}, "sites": [["Ta", "4a", 0, 0, 0], ["Ru", "4c", 0.25, 0.25, 0.25], ["Sb", "4b", 0.5, 0.5, 0.5]], "relaxed_in": "r²SCAN", "starting_structure": "a calculated one from the Materials Project"}, "ground_state": {"method": "r²SCAN", "program": "dft", "energy_above_hull_meV_per_atom": 0, "magnetic_order": "none"}, "notes_on_the_results": {"notes": ["With a least direct gap of only 2.16 eV in r²SCAN, the Raman strengths are rough, and in our test a gap of 1.2 eV gave ZnO the wrong strongest line. They grow fast as a gap narrows, so any error in the gap shows in them, and a laser of 2.33 eV that is near the real gap, or above it, gives other strengths, by resonance.", "Polar modes are given at their transverse frequencies, with only the Raman area that is scattered within about 15 cm⁻¹ of those. Their longitudinal and oblique waves scatter at other frequencies, up to 292 cm⁻¹, and are left out of the lines, the total and the shares.", "The remaining notes are on the crystal's structure and ground state.", "Without spin–orbit coupling, a narrow gap in r²SCAN of a compound of Sb, Te, Hg or Tl can be too wide as well as too narrow."]}, "run_times": {"this_property": ["r²SCAN DFPT Γ-point phonons, permittivity and Born charges with their ground state (3 atoms, 6×6×6 k-mesh, 6×6×6 k-mesh for the density and further k-points of its own for the field's response): 13 s on 4 vCPUs (AMD EPYC).", "r²SCAN DFPT Raman tensors and χ⁽²⁾ with their ground state (3 atoms, 6×6×6 k-mesh, 8×8×8 k-mesh for the density and further k-points of its own for the field's response): 10 s on 16 vCPUs (AMD EPYC).", "Together these used 3.5 vCPU-minutes."]}}